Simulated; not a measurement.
{"formula": "Y4GePS2", "space_group": "P2/m", "property": "electric field gradients and quadrupole couplings", "method": {"name": "r²SCAN", "program": "dft", "known_error": "In our tests on 74 crystals, 83 quadrupole couplings of various elements lay typically 10% from the measured ones, and within 25% four times in five, though small ones can be far off."}, "notes": ["The gradients are for atoms at rest. Vzz is the tensor's principal value of largest size. A coupling is the size of eQVzz/h, for the isotope's tabulated quadrupole moment Q (Stone, IAEA, INDC(NDS)-0833, 2021). A site's number counts its element's sites in the structure's order."], "caution": "Some of these results are doubtful; see the notes after them.", "values": {"sites": {"Y1": {"Vzz_1e21_V_per_m2": -1.76, "asymmetry": 0.39}, "Y2": {"Vzz_1e21_V_per_m2": 1.76, "asymmetry": 0.55}, "Ge": {"Vzz_1e21_V_per_m2": 0.62, "asymmetry": 0.14, "isotope": "73Ge", "quadrupole_coupling_size_MHz": 2.94, "highest_NQR_line_MHz": 0.489}, "P": {"Vzz_1e21_V_per_m2": 0.87, "asymmetry": 0.55}, "S1": {"Vzz_1e21_V_per_m2": -1.51, "asymmetry": 0.24, "Vzz_axis": "at 41° to its shortest bond (to Y)", "isotope": "33S", "quadrupole_coupling_size_MHz": 2.54, "highest_NQR_line_MHz": 1.28}, "S2": {"Vzz_1e21_V_per_m2": -1.37, "asymmetry": 0.09, "Vzz_axis": "at 47° to its shortest bond (to Y)", "isotope": "33S", "quadrupole_coupling_size_MHz": 2.3, "highest_NQR_line_MHz": 1.15}}}, "structure": {"cell": {"a": 6.941, "b": 4.019, "c": 6.955, "beta": 109.54}, "sites": [["Y", "2m", 0.2421, 0, 0.7466], ["Y", "2n", 0.2447, 0.5, 0.2494], ["Ge", "1a", 0, 0, 0], ["P", "1f", 0, 0.5, 0.5], ["S", "1e", 0.5, 0.5, 0], ["S", "1g", 0.5, 0, 0.5]], "relaxed_in": "r²SCAN", "starting_structure": "a calculated one from the Alexandria database"}, "ground_state": {"method": "r²SCAN", "program": "dft", "energy_above_hull_meV_per_atom": 12, "magnetic_order": "none"}, "notes_on_the_results": {"notes": ["By Löwdin's projections, S1's p orbital along the axis of Vzz holds 1.60 electrons, and the two across it 1.60 each on average; S2's p orbital along the axis of Vzz holds 1.60 electrons, and the two across it 1.60 each on average. These counts move charge from anions to cations, so they compare only between sites with like neighbours, and to about 0.03 electron. In our tests an imbalance of under 0.2 electron followed the gradient poorly.", "At Y1, Y2, Ge and P, a coarser mesh of k-points may change the gradient by up to a quarter, or by 0.04 × 10²¹ V/m² where it is small."]}, "run_times": {"this_property": ["r²SCAN single point with electric field gradients, 2 runs (8 atoms): 9 s (1,008 k-points) and 25 s (2,000 k-points) on 16 vCPUs (AMD EPYC).", "r²SCAN single point (8 atoms, 432 k-points): 8 s on 16 vCPUs (AMD EPYC).", "Together these used 11 vCPU-minutes."]}}